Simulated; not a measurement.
{"material": "BiITe on GaS", "family": "stacked monolayers of unlike semiconductors", "design": {"first": "GaS", "second": "BiITe"}, "what": "The band offsets of one monolayer on another. The barrier for an electron is the second sheet's conduction edge less the first's, and for a hole the first's valence edge less the second's. Where a sheet's two faces are of different elements, the one named last faces the other sheet. A polar sheet's free structure may be given either way up. No sheet's stability was tested. Structures are Cartesian, in Å.", "method": "The programs are VASP 6.6.1 (our patched build r9) and our DFT code, both without spin polarisation. Each free sheet is relaxed in r²SCAN+rVV10 in VASP, within its structure type, after a rough relaxation in PBEsol. Its band edges against the vacuum are from HSE06 in VASP, plus a shift by spin–orbit coupling. Its r²SCAN edges, which are given for comparison, are also VASP's, without the coupling. For GaS, the spin–orbit shift is from r²SCAN in VASP. For BiITe, the spin–orbit shift is the difference between HSE06's bands with and without the coupling, in our DFT code. That sheet's bands are then interpolated onto a finer k-mesh, with the help of r²SCAN's bands with the coupling, also from our DFT code. The rise in the vacuum level across BiITe is from HSE06 in VASP, plus what the coupling adds to it in our DFT code's HSE06. A slightly strained common cell gives the spacing, the binding and the dipole that joining makes, which is added to the offsets. The stack is relaxed in r²SCAN+rVV10 in VASP, with no dipole correction, and then in our DFT code, with a dipole correction, to forces of 0.03 eV/Å. Its binding and dipole are from single points in r²SCAN+rVV10 in our DFT code, with a dipole correction and without spin–orbit coupling. The common cell stands for a twisted or incommensurate stack, on which the spacing and binding depend. The sheets' mixing of states and screening of each other are left out, as are excitons, and an alloy is one ordered cell. The check against measurements used only VASP, with spin–orbit shifts from r²SCAN, so the steps in our DFT code are untested against measurement.", "check_against_measurements": {"summary": "No barrier for electrons was scored against a measurement in this family. Five between dichalcogenides of Mo, W or Pt were missed by 0.07 eV on average (Baranowski 2017, Li 2021, Catanzaro 2023, Zhao 2024, Zhang 2025). The one that was found for another sheet, from MoS₂ into BN, is converted from two measurements for holes that disagree (Xing 2020, Huberich 2026), and the calculation is 1.3 eV under their mean. The barrier for holes failed its check, mostly through doubtful measurements that it missed by up to 2.8 eV, as from WSe₂ into SnS₂ (Zribi 2019). It was 0.4 to 0.5 eV too small into BN from three dichalcogenides (Ulstrup 2019, Sushko 2020, Magorrian 2022), and 0.4 too large from MoSe₂ into PbI₂ (Xiao 2020). From WS₂ into GaS it is 0.97 eV, against 0.58 for stoichiometric GaS and 0.92 for a sulphur-poor film (Lu 2021). The least change below is a guess from those misses. No binding energy was checked.", "properties": {"barrier for electrons": {"bar": "unchecked", "least_change_taken_as_resolved": "0.6 eV"}}, "failed": {"barrier for holes": "an error in a change of 1.12 eV, against a bar of 0.35 and 1.07 for predicting no change, mostly through three doubtful measurements among nine"}}, "first": {"name": "GaS", "formula": "GaS", "structure_type": "like GaSe, with pairs of bonded cations", "edges_against_the_facing_vacuum_eV": {"r2SCAN": {"valence": -6.477, "conduction": -3.628}, "HSE06": {"valence": -6.811, "conduction": -3.51}, "HSE06_with_spin_orbit_shift": {"valence": -6.807, "conduction": -3.509}}, "edges_in_this_cell's_zone": ["0.34 Å⁻¹ from Γ", "M"], "gap_eV": 3.297, "least_direct_gap_eV": 3.82, "vacuum_rise_from_far_to_facing_side_eV": 0.0, "before_relaxing": {"symbols": ["S", "Ga", "Ga", "S"], "cell": [[3.4958, 0.0, 0.0], [-1.7479, 3.027452, 0.0], [0.0, 0.0, 18.517846]], "positions": [[0.0, 2.018301, 7.0], [0.0, 0.0, 8.038923], [0.0, 0.0, 10.478923], [0.0, 2.018301, 11.517846]]}, "relaxed": {"symbols": ["S", "Ga", "Ga", "S"], "cell": [[3.574396, 0.0, 0.0], [-1.787198, 3.095518, 0.0], [0.0, 0.0, 18.595889]], "positions": [[-0.0, 2.063679, 7.0], [-0.0, 0.0, 8.078039], [-0.0, 0.0, 10.51785], [-0.0, 2.063679, 11.595889]]}}, "second": {"name": "BiITe", "formula": "BiTeI", "structure_type": "octahedra, like CdI₂", "edges_against_the_facing_vacuum_eV": {"r2SCAN": {"valence": -5.803, "conduction": -3.918}, "HSE06": {"valence": -5.993, "conduction": -3.869}, "HSE06_with_spin_orbit_shift": {"valence": -5.725, "conduction": -4.751}}, "edges_in_this_cell's_zone": ["0.24 Å⁻¹ from Γ", "0.07 Å⁻¹ from Γ"], "gap_eV": 0.974, "least_direct_gap_eV": 1.144, "vacuum_rise_from_far_to_facing_side_eV": -0.572, "before_relaxing": {"symbols": ["I", "Bi", "Te"], "cell": [[4.3043, 0.0, 0.0], [-2.15215, 3.727633, 0.0], [0.0, 0.0, 17.378938]], "positions": [[0.0, 2.485089, 7.0], [0.0, 0.0, 8.698362], [2.15215, 1.242544, 10.378938]]}, "relaxed": {"symbols": ["I", "Bi", "Te"], "cell": [[4.355657, 0.0, 0.0], [-2.177829, 3.77211, 0.0], [0.0, 0.0, 17.788384]], "positions": [[-0.0, 2.51474, 7.0], [-0.0, 0.0, 9.077752], [2.177829, 1.25737, 10.788384]]}}, "alignment": "type I, with both carriers lowest in BiITe", "barriers_from_first_into_second_eV": {"electron": -1.214, "hole": -1.109}, "stack": {"principal_strains": [[0.007, 0.007], [-0.0068, -0.0068]], "spacing_A": 3.581, "rigid_binding_meV_per_A2": 11.53, "rise_of_second_sheet_by_the_dipole_eV": 0.027, "before_relaxing": {"symbols": ["S", "Ga", "Ga", "S", "S", "Ga", "Ga", "S", "S", "Ga", "Ga", "S", "S", "Ga", "Ga", "S", "S", "Ga", "Ga", "S", "S", "Ga", "Ga", "S", "S", "Ga", "Ga", "S", "S", "Ga", "Ga", "S", "S", "Ga", "Ga", "S", "S", "Ga", "Ga", "S", "S", "Ga", "Ga", "S", "S", "Ga", "Ga", "S", "S", "Ga", "Ga", "S", "I", "Bi", "Te", "I", "Bi", "Te", "I", "Bi", "Te", "I", "Bi", "Te", "I", "Bi", "Te", "I", "Bi", "Te", "I", "Bi", "Te", "I", "Bi", "Te", "I", "Bi", "Te"], "cell": [[12.97763, 0.0, 0.0], [-6.488816, 11.238957, 0.0], [0.0, 0.0, 25.876273]], "positions": [[-1.497419, 8.933529, 7.0], [-2.994838, 10.374421, 8.078039], [-2.994838, 10.374421, 10.51785], [-1.497419, 8.933529, 11.595889], [1.996558, 8.068994, 7.0], [0.499139, 9.509886, 8.078039], [0.499139, 9.509886, 10.51785], [1.996558, 8.068994, 11.595889], [5.490536, 7.204459, 7.0], [3.993117, 8.645351, 8.078039], [3.993117, 8.645351, 10.51785], [5.490536, 7.204459, 11.595889], [8.984513, 6.339924, 7.0], [7.487094, 7.780816, 8.078039], [7.487094, 7.780816, 10.51785], [8.984513, 6.339924, 11.595889], [-0.49914, 5.475389, 7.0], [-1.996559, 6.916281, 8.078039], [-1.996559, 6.916281, 10.51785], [-0.49914, 5.475389, 11.595889], [2.994838, 4.610854, 7.0], [1.497419, 6.051746, 8.078039], [1.497419, 6.051746, 10.51785], [2.994838, 4.610854, 11.595889], [6.488815, 3.746319, 7.0], [4.991396, 5.187211, 8.078039], [4.991396, 5.187211, 10.51785], [6.488815, 3.746319, 11.595889], [9.982793, 2.881784, 7.0], [8.485373, 4.322676, 8.078039], [8.485373, 4.322676, 10.51785], [9.982793, 2.881784, 11.595889], [0.49914, 2.017248, 7.0], [-0.998279, 3.45814, 8.078039], [-0.998279, 3.45814, 10.51785], [0.49914, 2.017248, 11.595889], [3.993117, 1.152713, 7.0], [2.495698, 2.593605, 8.078039], [2.495698, 2.593605, 10.51785], [3.993117, 1.152713, 11.595889], [7.487095, 0.288178, 7.0], [5.989675, 1.72907, 8.078039], [5.989675, 1.72907, 10.51785], [7.487095, 0.288178, 11.595889], [4.492256, 10.6626, 7.0], [9.483653, 0.864535, 8.078039], [9.483653, 0.864535, 10.51785], [4.492256, 10.6626, 11.595889], [-4.991397, 9.798065, 7.0], [0.0, 0.0, 8.078039], [0.0, 0.0, 10.51785], [-4.991397, 9.798065, 11.595889], [-1.852939, 6.413864, 18.876273], [-4.015877, 7.662638, 16.798521], [8.961753, 5.165091, 15.087889], [2.472938, 6.413864, 18.876273], [0.31, 7.662638, 16.798521], [0.309999, 5.165091, 15.087889], [6.798815, 6.413864, 18.876273], [4.635876, 7.662638, 16.798521], [4.635876, 5.165091, 15.087889], [0.31, 2.667546, 18.876273], [-1.852939, 3.916319, 16.798521], [11.124692, 1.418772, 15.087889], [4.635876, 2.667546, 18.876273], [2.472938, 3.916319, 16.798521], [2.472938, 1.418772, 15.087889], [8.961753, 2.667546, 18.876273], [6.798815, 3.916319, 16.798521], [6.798815, 1.418772, 15.087889], [-4.015877, 10.160183, 18.876273], [0.31, 0.17, 16.798521], [6.798814, 8.91141, 15.087889], [0.309999, 10.160183, 18.876273], [4.635877, 0.17, 16.798521], [-1.852939, 8.91141, 15.087889], [4.635876, 10.160183, 18.876273], [8.961754, 0.17, 16.798521], [2.472938, 8.91141, 15.087889]]}, "relaxed": {"symbols": ["S", "Ga", "Ga", "S", "S", "Ga", "Ga", "S", "S", "Ga", "Ga", "S", "S", "Ga", "Ga", "S", "S", "Ga", "Ga", "S", "S", "Ga", "Ga", "S", "S", "Ga", "Ga", "S", "S", "Ga", "Ga", "S", "S", "Ga", "Ga", "S", "S", "Ga", "Ga", "S", "S", "Ga", "Ga", "S", "S", "Ga", "Ga", "S", "S", "Ga", "Ga", "S", "I", "Bi", "Te", "I", "Bi", "Te", "I", "Bi", "Te", "I", "Bi", "Te", "I", "Bi", "Te", "I", "Bi", "Te", "I", "Bi", "Te", "I", "Bi", "Te", "I", "Bi", "Te"], "cell": [[12.97763, 0.0, 0.0], [-6.488816, 11.238957, 0.0], [0.0, 0.0, 26.004567]], "positions": [[-1.498397, 8.939615, 6.992299], [-2.994364, 10.378987, 8.064648], [-2.991027, 10.383727, 10.499276], [-1.487529, 8.932498, 11.527952], [2.006184, 8.062654, 7.004714], [0.5047, 9.510185, 8.05059], [0.509586, 9.506859, 10.481675], [1.984476, 8.054336, 11.556773], [5.48668, 7.198881, 7.026606], [3.993525, 8.6438, 8.086761], [3.994973, 8.641089, 10.526999], [5.490654, 7.20657, 11.603564], [8.968939, 6.338757, 7.009987], [7.481953, 7.785749, 8.083827], [7.481094, 7.792315, 10.523438], [8.99064, 6.359161, 11.569634], [-0.500155, 5.46457, 7.001976], [-2.000781, 6.917117, 8.045774], [-2.004061, 6.919971, 10.475638], [-0.517064, 5.485975, 11.551586], [3.002379, 4.601548, 7.022673], [1.496076, 6.044414, 8.065296], [1.491425, 6.038895, 10.500155], [2.980503, 4.610463, 11.59728], [6.486938, 3.750312, 7.028855], [4.989881, 5.18524, 8.10088], [4.988508, 5.184786, 10.544764], [6.491851, 3.746079, 11.610908], [9.978308, 2.882508, 7.025038], [8.482743, 4.325991, 8.090931], [8.481353, 4.328513, 10.53221], [9.976978, 2.886794, 11.599281], [0.500978, 2.013633, 7.027122], [-1.00072, 3.454717, 8.083313], [-1.006182, 3.452925, 10.522725], [0.493396, 2.023194, 11.605792], [3.998307, 1.162728, 7.019497], [2.496017, 2.590495, 8.094678], [2.494515, 2.589425, 10.53698], [4.005452, 1.14705, 11.587953], [7.494875, 0.299822, 7.013439], [5.995685, 1.731353, 8.089596], [6.000893, 1.730365, 10.530573], [7.492855, 0.267976, 11.578053], [4.494613, 10.663329, 7.027532], [9.487659, 0.865386, 8.092232], [9.490956, 0.862618, 10.53393], [4.49227, 10.653759, 11.606087], [-4.999453, 9.802428, 7.017566], [-0.00102, 0.001058, 8.097006], [-0.00079, 0.003203, 10.539955], [-4.974414, 9.807099, 11.586462], [-1.85149, 6.412409, 18.970744], [-4.025476, 7.652117, 16.894803], [8.962679, 5.146403, 15.1671], [2.471192, 6.406586, 18.979992], [0.316349, 7.665474, 16.89825], [0.336095, 5.164937, 15.173025], [6.78335, 6.418347, 18.987711], [4.637295, 7.664341, 16.88637], [4.644577, 5.166666, 15.15882], [0.317466, 2.656048, 18.972163], [-1.845025, 3.908994, 16.882733], [11.129151, 1.419968, 15.145422], [4.643346, 2.660714, 18.991505], [2.483164, 3.91399, 16.891671], [2.467794, 1.418342, 15.156493], [8.974755, 2.681205, 18.978623], [6.796547, 3.915808, 16.896158], [6.782881, 1.43209, 15.16368], [-4.024373, 10.153746, 18.97208], [0.306486, 0.167359, 16.874551], [6.79179, 8.898908, 15.15525], [0.315809, 10.168595, 18.972091], [4.627084, 0.175445, 16.894491], [-1.864962, 8.906285, 15.188059], [4.628252, 10.166354, 18.970462], [8.962277, 0.182063, 16.881836], [2.475082, 8.930942, 15.168691]]}}, "run_times": ["HSE06 bands of a free sheet in our DFT code, on 12×12 k-points (3 atoms): 35 s on 16 vCPUs (Intel Xeon).", "HSE06 bands of a free sheet with spin–orbit coupling in our DFT code, on 12×12 k-points (3 atoms): 598 s on 16 vCPUs (Intel Xeon).", "r²SCAN bands of a free sheet with spin–orbit coupling in our DFT code, on 24×24 k-points (3 atoms): 79 s on 16 vCPUs (Intel Xeon).", "relaxation in r²SCAN+rVV10, in our DFT code (79 atoms): 39 s on 16 vCPUs (AMD EPYC).", "single point in r²SCAN+rVV10, in our DFT code, 2 runs (52 to 79 atoms): 15 to 36 s each on 16 vCPUs (AMD EPYC).", "single point in r²SCAN+rVV10, in our DFT code (27 atoms): 25 s on 8 vCPUs (AMD EPYC)."]}